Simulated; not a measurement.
{"title": "On InF₃(01-12), one In atom takes 3 CH₃ in exchange for the surface's halide", "sort": "ligand exchange", "process": "A model of a step in thermal atomic layer etching. Materials and reagents are varied systematically, so this pair needn't be a known or workable etch.", "surface": "InF₃(01-12). The reacting atom is one of the top In atoms, chosen for its low coordination. It starts with 6 F as neighbours, of which no F is terminal.", "notation": "Each energy is that of its equation's right side less the left, so it's negative where energy is released. What isn't in square brackets is a gas.", "series": [{"series": "On fluorides and fluorinated surfaces, a metal atom takes 3 CH₃ in exchange for the surface's halide", "what_changes": "the surface", "here": "InF₃(01-12)"}, {"series": "On InF₃(01-12), one In atom takes 3 of an anionic ligand in exchange for the surface's halide", "what_changes": "the ligand", "here": "CH₃"}, {"series": "On InF₃(01-12), one In atom takes one CH₃ after another", "what_changes": "their number", "here": 3}, {"series": "On fluorides and fluorinated surfaces, a metal atom takes as many CH₃ as its valence", "what_changes": "the surface", "here": "InF₃(01-12)"}], "method": {"slab": "The slab was cut from the crystal, at r²SCAN+rVV10's lattice, as a stoichiometric and nonpolar one whose ending the learned potential PET-MAD chose. Both its sides were relaxed in r²SCAN+rVV10 before its lowest atoms were held. As it relaxed, the face rebuilt itself, so that its top octahedra share edges in pairs, and none has a terminal F. For this record DFT relaxed all but the 24 held atoms of the slab's 96 (In₂₄F₇₂), in a periodic cell of 11.46 by 11.74 Å at 61° (1.17 nm²) that is 30 Å high.", "dft": "Plane-wave PAW DFT in our DFT code, with a cutoff of 570 eV (around which the plane waves fade out), the Γ point alone, Gaussian smearing of 0.02 eV and a dipole correction. Each gas is one molecule in a box, at the same cutoff. Structures were converged on r²SCAN+rVV10's own forces, to 0.03 eV/Å unless a doubt says otherwise, by our optimiser, in which a learned potential only chooses the next point. Each energy is then a single point with a search for lower electronic states, magnetic ones included. The values in HSE06-D3(BJ), rev-vdW-DF2, RPBE and ωB97M-V are such single points on r²SCAN+rVV10's structures, and not those methods' own minima or saddles. RPBE has no dispersion term, so can put a state that dispersion binds, as it does a large adsorbed molecule, far too high.", "search": "Each changed surface was searched with the potential PET-MAD-S 1.6, learned from r²SCAN without spin, with D3(BJ) added, in 432 to 576 relaxations from random starts, short hot dynamics, ligands placed anew and hops of anions. Only forms in which every ligand is whole and bonded to the reacting atom, and no other metal atom has moved by over 1.6 Å, were counted. Those counts include a deeper search, from new starts and with more moves of anions, for the surface with 2 CH₃ on its In atom and 2 F fewer, the surface with 3 CH₃ on its In atom and 3 F fewer and the surface without its In atom and 3 F. For the surface with 3 CH₃ on its In atom and 3 F fewer, DFT also relaxed a form that was found from another start. The vacancy was also searched without the limit on moves, which found nothing over 0.1 eV below the given form. More starts were then made from these states' forms and their relatives' (with other ligands, or more or fewer, on this slab or a like one), and most were first relaxed and ranked with a second learned potential. Such a start led DFT to the given form of [the surface without its In atom and 3 F]. This record's counts and times leave out that ranking, and the starts that weren't kept. Molecules' shapes and spins were searched with the learned potential OrbMol-v2. DFT relaxed the lowest one or few of each, and its own lowest is given. A lower form may exist.", "crystal": "The bulk crystal is InF₃ in the space group R-3c, relaxed in r²SCAN+rVV10, with a 5×5×5 mesh of k-points."}, "known_errors": ["This sort missed our check against the temperatures at which chlorosilanes and TiCl₄ begin to etch fluoride powders, which tests only an order. Over 17 cases, the energy of an atom's whole removal from one flat face in r²SCAN+rVV10 put 28 of 38 like pairs (74%) in the measured order, where the mark was 75% and chance gives 50%. Those cases rest on seven slabs, and no other ligand or sort of surface was tested.", "A search with twice the effort and another seed led DFT to a form of one of the changed surfaces over 0.1 eV lower in 11 of 46 repeated cases (by up to 1.33 eV). Those repeats were made without any deeper search. On halides, slabs with 1.5 to 2.1 times the atoms changed 12 cases' energies by 0.076 eV on average (2.1% of their mean size), and by at most 0.22. VASP, on the same structures and where it found the same total moments, changed 26 cases' energies by 0.035 eV on average (1.3% of their mean size), and by at most 0.18. A finer k-mesh changed 24 cases' energies by 0.007 eV on average (0.2% of their mean size), and by at most 0.08.", "With two or more ligands on the atom, one search alone can miss a far lower form. ", "Molecules and crystals passed our check of the changes between like cases, against measured or tabulated enthalpies, which include the vibrations that these energies lack. r²SCAN+rVV10's mean errors, with their shares of the enthalpies' mean size, were 0.17 eV (5%) for 19 sublimations of halides, 0.10 eV (9%) for 13 gaseous dimers and adducts, 0.31 eV (33%) for 9 gas reactions that each exchange two to four F for Cl (half of it from InF₃ alone) and 0.33 eV (35%) for 4 reactions that form gaseous acetylacetonates. In the first two groups its values mostly lie above the enthalpies. On r²SCAN+rVV10's structures the four shares were 4, 8, 50 and 52% in HSE06-D3(BJ); 11, 10, 39 and 46% in rev-vdW-DF2; 43, 42, 41 and 53% in RPBE; 4, 5, 35 and 24% in ωB97M-V.", "Energies are electronic ones, extrapolated to no smearing, with no zero-point, thermal or entropy terms and no spin–orbit coupling. They hold for this slab and coverage, and the slab's size wasn't varied for this case.", "These are differences between minima. No barrier was calculated, nor any decomposition of the ligands, and each gas is the one written molecule, though some would condense or form larger ones."], "values": [{"quantity": "energy to take up the last ligand from its acid", "definition": "[the surface with 2 CH₃ on its In atom and 2 F fewer] + CH₄ → [the surface with 3 CH₃ on its In atom and 3 F fewer] + HF", "eV": {"r²SCAN+rVV10": 2.04, "HSE06-D3(BJ)": 1.8, "rev-vdW-DF2": 1.85, "RPBE": 1.91, "ωB97M-V": 1.97}, "agreement": "The 4 methods with dispersion agree on the sign, and span 0.24 eV, or 12% of r²SCAN+rVV10's value. RPBE, without dispersion, has the same sign as r²SCAN+rVV10."}, {"quantity": "energy for the atom to leave with its ligands", "definition": "[the surface with 3 CH₃ on its In atom and 3 F fewer] → [the surface without its In atom and 3 F] + In(CH₃)₃", "eV": {"r²SCAN+rVV10": 2.04, "HSE06-D3(BJ)": 1.66, "rev-vdW-DF2": 1.56, "ωB97M-V": 1.78}}, {"quantity": "energy for the atom to leave as its plain halide", "definition": "[the starting surface] → [the surface without its In atom and 3 F] + InF₃", "eV": {"r²SCAN+rVV10": 4.86, "HSE06-D3(BJ)": 4.41, "rev-vdW-DF2": 3.85, "RPBE": 2.49, "ωB97M-V": 4.68}, "agreement": "The 4 methods with dispersion agree on the sign, and span 1.01 eV, or 21% of r²SCAN+rVV10's value. RPBE, without dispersion, has the same sign as r²SCAN+rVV10."}, {"quantity": "energy of the whole removal from this site", "definition": "[the starting surface] + 3 CH₄ → [the surface without its In atom and 3 F] + In(CH₃)₃ + 3 HF", "eV": {"r²SCAN+rVV10": 7.59, "HSE06-D3(BJ)": 6.71, "rev-vdW-DF2": 6.38, "RPBE": 5.13, "ωB97M-V": 7.12}, "agreement": "The 4 methods with dispersion agree on the sign, and span 1.21 eV, or 16% of r²SCAN+rVV10's value. RPBE, without dispersion, has the same sign as r²SCAN+rVV10."}, {"quantity": "energy of the whole removal from the bulk crystal", "definition": "[one In atom's share of the bulk crystal] + 3 CH₄ → In(CH₃)₃ + 3 HF", "eV": {"r²SCAN+rVV10": 6.4, "HSE06-D3(BJ)": 5.63, "rev-vdW-DF2": 5.47, "RPBE": 4.58, "ωB97M-V": 5.95}, "agreement": "The 4 methods with dispersion agree on the sign, and span 0.93 eV, or 15% of r²SCAN+rVV10's value. RPBE, without dispersion, has the same sign as r²SCAN+rVV10."}, {"quantity": "dimerisation energy of the product", "definition": "2 In(CH₃)₃ → (In(CH₃)₃)₂", "eV": {"r²SCAN+rVV10": -0.51, "HSE06-D3(BJ)": -0.36, "rev-vdW-DF2": -0.3, "RPBE": 0.2, "ωB97M-V": -0.4}, "agreement": "The 4 methods with dispersion agree on the sign, and span 0.21 eV, or 41% of r²SCAN+rVV10's value. RPBE, without dispersion, has the opposite sign to r²SCAN+rVV10."}], "notes": ["In the search for the surface with 2 CH₃ on its In atom and 2 F fewer, the learned potential met a form 1.76 eV below its own lowest, in which a ligand broke up or bonded to another atom than a metal's, and which DFT didn't calculate. That form was passed over, so the state may be metastable.", "With 2 CH₃, a ligand is mainly bonded to a neighbouring In atom.", "In the search for the surface with 3 CH₃ on its In atom and 3 F fewer, the learned potential met a form 2.40 eV below the given one, in which a ligand broke up or bonded to another atom than a metal's, and which DFT didn't calculate (DFT met a form 0.13 eV lower in which a ligand was no longer bonded to the reacting atom). That form was passed over, so the state may be metastable.", "With 3 CH₃, 1 CH₃ lies under the surface, and no way there was calculated. So that state's energy isn't that of binding on top.", "With 3 CH₃, a ligand is mainly bonded to a neighbouring In atom."], "states": {"about": "All of these are r²SCAN+rVV10's, unless a key names another method. An atom's number is its place in the cell, and a bonded neighbour is any atom within about 1.3 times the sum of the covalent radii. A slab's gap and edges are those of the whole thin slab at its k-points, surface states and underside included, so they aren't the material's own. Where a molecule has no bound empty level, its LUMO is a state of its box. The dipole is the whole cell's, and is positive where its positive end is on top. Numbers differ from state to state. Positions are those of the reacting atom, its ligands and their bonded neighbours, or of the atoms around a vacancy, with the vacuum along +z.", "each": [{"state": "the starting surface", "formula": "In₂₄F₇₂", "bonded_neighbours_Å": {"In22": "F41 2.08, F42 2.08, F74 2.09, F86 2.09, F88 2.10, F91 2.13"}, "bonds_that_tie_it_to_the_surface_Å": {"In22": [2.08, 2.08, 2.09, 2.09, 2.1, 2.13]}, "bader_charges_e": {"In22": 2.23}, "gap_eV": {"r²SCAN+rVV10": 4.75, "HSE06-D3(BJ)": 6.19}, "band_edges_from_the_vacuum_eV": {"r²SCAN+rVV10": {"highest_filled": -9.62, "lowest_empty": -4.87}, "HSE06-D3(BJ)": {"highest_filled": -10.73, "lowest_empty": -4.55}}, "dipole_e_Å": -0.01, "positions_Å": "In22 2.01 -0.08 14.93; F41 0.46 1.10 15.64; F42 1.37 0.62 13.08; F74 3.32 1.38 15.64; F86 3.42 -1.03 13.72; F88 0.45 -1.48 14.90; F91 3.22 -1.28 16.20"}, {"state": "the surface with 2 CH₃ on its In atom and 2 F fewer", "formula": "In₂₄C₂H₆F₇₀", "other_starts_relaxed_by_dft_lie_higher_by_eV": [0.02, 0.02, 0.03], "bonded_neighbours_Å": {"In22": "F42 2.10, F41 2.14, F87 2.19, F74 2.23, C95 2.14"}, "bonds_that_tie_it_to_the_surface_Å": {"In22": [2.1, 2.14, 2.19, 2.23]}, "ligands'_bonds_to_metal_atoms_Å": ["CH₃: C95–In22 2.14", "CH₃: C99–In22 2.75, C99–In24 2.12"], "bader_charges_e": {"In22": 1.84, "C95": -0.34, "C99": -0.41, "sum over the ligands": -0.55}, "gap_eV": {"r²SCAN+rVV10": 2.38, "HSE06-D3(BJ)": 3.21}, "dipole_e_Å": -0.05}, {"state": "the surface with 3 CH₃ on its In atom and 3 F fewer", "formula": "In₂₄C₃H₉F₆₉", "other_starts_relaxed_by_dft_lie_higher_by_eV": [0.3], "bonded_neighbours_Å": {"In22": "C94 2.13, C102 2.21, F72 2.13, F84 2.24"}, "bonds_that_tie_it_to_the_surface_Å": {"In22": [2.13, 2.24]}, "ligands'_bonds_to_metal_atoms_Å": ["CH₃: C94–In22 2.13", "CH₃: C98–In22 2.80, C98–In23 2.13", "CH₃: C102–In8 2.59, C102–In22 2.21"], "rise_from_its_starting_place_Å": 0.85, "bader_charges_e": {"In22": 1.54, "C94": -0.34, "C102": -0.5, "sum over the ligands": -0.92}, "gap_eV": {"r²SCAN+rVV10": 2.36, "HSE06-D3(BJ)": 3.2}, "band_edges_from_the_vacuum_eV": {"r²SCAN+rVV10": {"highest_filled": -7.17, "lowest_empty": -4.81}, "HSE06-D3(BJ)": {"highest_filled": -7.72, "lowest_empty": -4.52}}, "dipole_e_Å": -0.02, "positions_Å": "In8 1.20 -0.03 11.13; In22 1.96 0.49 15.78; In23 -1.46 -2.83 14.98; F72 3.73 1.64 16.11; F84 3.52 -1.09 15.46; C94 1.44 0.58 17.85; H95 0.36 0.61 17.96; H96 1.84 -0.30 18.34; H97 1.90 1.48 18.26; C98 0.14 -1.64 15.72; H99 -0.29 -0.64 15.76; H100 0.95 -1.77 15.00; H101 0.44 -1.99 16.70; C102 1.56 0.58 13.62; H103 1.75 1.59 13.25; H104 2.32 -0.15 13.32; H105 0.52 0.25 13.54"}, {"state": "CH₄", "formula": "CH₄", "bonded_neighbours_Å": {"H1": "C2 1.09"}, "bader_charges_e": {"H1": -0.01, "C2": 0.02}}, {"state": "HF", "formula": "HF", "bonded_neighbours_Å": {"H1": "F2 0.92"}, "bader_charges_e": {"H1": 0.72, "F2": -0.72}}, {"state": "the surface without its In atom and 3 F", "formula": "In₂₃F₆₉", "other_starts_relaxed_by_dft_lie_higher_by_eV": [0.22, 0.49, 0.71, 0.75], "bonded_neighbours_Å": {"F41": "In21 2.05, In8 2.10", "In21": "F40 1.93, F34 2.05, F41 2.05, F81 2.09, F69 2.09", "F40": "In21 1.93", "F84": "In9 2.07, In23 2.17", "F72": "In20 2.10, In17 2.14", "In23": "F59 2.07, F75 2.09, F68 2.10, F87 2.10, F74 2.15, F84 2.17", "F87": "In23 2.10, In9 2.14", "In9": "F84 2.07, F77 2.09, F82 2.10, F88 2.10, F43 2.10, F87 2.14"}, "gap_eV": {"r²SCAN+rVV10": 3.93, "HSE06-D3(BJ)": 5.39}, "dipole_e_Å": -0.36, "positions_Å": "In9 -5.19 -0.58 14.92; In21 -0.12 1.24 14.42; In23 -7.16 -3.26 14.96; F40 -0.06 1.31 16.34; F41 1.30 0.51 13.12; F72 3.00 3.24 15.85; F84 -6.94 -1.30 14.07; F87 -6.02 -2.05 16.24"}, {"state": "In(CH₃)₃", "formula": "InC₃H₉", "bonded_neighbours_Å": {"In1": "C2 2.17, C6 2.17, C10 2.17"}, "bader_charges_e": {"In1": 1.23}, "homo_lumo_gap_eV": {"r²SCAN+rVV10": 4.75, "HSE06-D3(BJ)": 5.39}, "positions_Å": "In1 8.43 8.09 9.14; C2 8.42 7.05 7.24; H3 7.56 6.39 7.13; H4 8.43 7.76 6.41; H5 9.33 6.44 7.15; C6 7.10 7.49 10.75; H7 7.69 7.10 11.58; H8 6.54 8.35 11.11; H9 6.40 6.72 10.43; C10 9.79 9.75 9.46; H11 9.27 10.59 9.92; H12 10.58 9.44 10.15; H13 10.25 10.08 8.53"}, {"state": "InF₃", "formula": "InF₃", "bonded_neighbours_Å": {"In1": "F4 1.92, F3 1.92, F2 1.92"}, "bader_charges_e": {"In1": 2.05, "F4": -0.68}}, {"state": "(In(CH₃)₃)₂", "formula": "In₂C₆H₁₈", "bonded_neighbours_Å": {"In1": "C10 2.16, C2 2.16, C6 2.28, C19 2.65", "In14": "C23 2.16, C15 2.16, C19 2.28, C6 2.65"}, "bader_charges_e": {"In1": 1.25, "In14": 1.25, "C23": -0.37}}]}, "run_times": ["r²SCAN+rVV10 relaxation in our DFT code, with the learned potential PET-MAD choosing the steps, 23 runs (92 to 105 atoms): 27 to 448 s each on 16 vCPUs (AMD EPYC, AMD EPYC 9755, Intel Xeon, Intel Xeon 6975P-C).", "r²SCAN+rVV10 single point in our DFT code, with a search for lower electronic states, 23 runs (92 to 105 atoms): 34 to 233 s each on 16 vCPUs (AMD EPYC, AMD EPYC 9755, Intel Xeon, Intel Xeon 6975P-C).", "search for low forms with the learned potential PET-MAD and D3(BJ), 9 runs (92 to 105 atoms): 863 to 4,858 s each on 16 vCPUs (AMD EPYC, Intel Xeon).", "search for low forms with the learned potential PET-MAD and D3(BJ) (96 atoms): 1,426 s on 32 vCPUs (AMD EPYC).", "rev-vdW-DF2 single point in our DFT code, with a search for lower electronic states, 5 runs (92 to 105 atoms): 29 to 76 s each on 16 vCPUs (AMD EPYC, AMD EPYC 9755, Intel Xeon).", "RPBE single point in our DFT code, with a search for lower electronic states, 5 runs (92 to 105 atoms): 19 to 92 s each on 16 vCPUs (AMD EPYC, AMD EPYC 9755, Intel Xeon).", "HSE06-D3(BJ) single point in our DFT code, with a search for lower electronic states, 2 runs (92 to 96 atoms): 15 s each on one H200.", "ωB97M-V single point in our DFT code, with a search for lower electronic states, 2 runs (92 to 96 atoms): 20 to 52 s each on one H200.", "HSE06-D3(BJ) single point in our DFT code, with a search for lower electronic states (102 atoms): 180 s on 16 vCPUs (AMD EPYC).", "ωB97M-V single point in our DFT code, with a search for lower electronic states (102 atoms): 1,284 s on 16 vCPUs (AMD EPYC 9755).", "HSE06-D3(BJ) single point in our DFT code, with a search for lower electronic states, 2 runs (92 to 105 atoms): 12 to 20 s each on one H100.", "ωB97M-V single point in our DFT code, with a search for lower electronic states, 2 runs (92 to 105 atoms): 25 to 39 s each on one H100.", "search for a molecule's low forms with the learned potential OrbMol-v2, 5 runs (2 to 25 atoms): 12 to 102 s each on 8 vCPUs (AMD EPYC).", "r²SCAN+rVV10 relaxation of a molecule in our DFT code, with the learned potential OrbMol-v2 choosing the steps, 5 runs (2 to 26 atoms): 12 to 124 s each on 16 vCPUs (AMD EPYC).", "r²SCAN+rVV10 single point of a molecule in our DFT code, with a search for lower electronic states, 4 runs (2 to 13 atoms): 32 to 53 s each on 8 vCPUs (AMD EPYC).", "rev-vdW-DF2 single point of a molecule in our DFT code, with a search for lower electronic states, 4 runs (2 to 13 atoms): 18 to 32 s each on 8 vCPUs (AMD EPYC).", "RPBE single point of a molecule in our DFT code, with a search for lower electronic states, 4 runs (2 to 13 atoms): 9 to 19 s each on 8 vCPUs (AMD EPYC).", "HSE06-D3(BJ) single point of a molecule in our DFT code, with a search for lower electronic states, 3 runs (2 to 5 atoms): 19 to 23 s each on 8 vCPUs (AMD EPYC).", "ωB97M-V single point of a molecule in our DFT code, with a search for lower electronic states, 3 runs (2 to 5 atoms): 58 to 72 s each on 8 vCPUs (AMD EPYC).", "HSE06-D3(BJ) single point of a molecule in our DFT code, with a search for lower electronic states, 2 runs (13 to 26 atoms): 11 to 15 s each on one H200.", "ωB97M-V single point of a molecule in our DFT code, with a search for lower electronic states (13 atoms): 29 s on one H200.", "r²SCAN+rVV10 single point of a molecule in our DFT code, with a search for lower electronic states (26 atoms): 69 s on 16 vCPUs (AMD EPYC).", "rev-vdW-DF2 single point of a molecule in our DFT code, with a search for lower electronic states (26 atoms): 36 s on 16 vCPUs (AMD EPYC).", "RPBE single point of a molecule in our DFT code, with a search for lower electronic states (26 atoms): 24 s on 16 vCPUs (AMD EPYC).", "ωB97M-V single point of a molecule in our DFT code, with a search for lower electronic states (26 atoms): 26 s on one H100.", "r²SCAN+rVV10 single point of the bulk crystal in our DFT code, with a search for lower electronic states (8 atoms): 4 s on 16 vCPUs (AMD EPYC).", "rev-vdW-DF2 single point of the bulk crystal in our DFT code, with a search for lower electronic states (8 atoms): 5 s on 16 vCPUs (AMD EPYC).", "RPBE single point of the bulk crystal in our DFT code, with a search for lower electronic states (8 atoms): 4 s on 16 vCPUs (AMD EPYC).", "HSE06-D3(BJ) single point of the bulk crystal in our DFT code, with a search for lower electronic states (8 atoms): 83 s on 16 vCPUs (AMD EPYC).", "ωB97M-V single point of the bulk crystal in our DFT code, with a search for lower electronic states (8 atoms): 22 s on one H200."]}